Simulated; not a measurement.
{"formula": "SrHgPb", "space_group": "P6_3mc", "property": "surface energy and work function", "of": {"face": "(0 0 0 1)", "terminations": ["half a plane of Sr, with Hg at 1.60 Å beneath it as cut", "half a plane of Sr, with Pb at 1.77 Å beneath it as cut"]}, "method": {"name": "r²SCAN on a slab", "program": "dft", "known_error": "In our r²SCAN tests, work functions were 0.2 eV too low on average and up to 0.7 (37 faces of 16 crystals), and five elements' mean surface energies within 21% of measurement; compounds' are untested."}, "notes": ["The surface stress is rough: in our test on one face of a metal, it went from 0.8 to 1.9 N/m with the mesh and the thickness.", "The cut leaves half of one plane on each side, and a face that ends in a whole plane can have very different values.", "The cut breaks 13.6 Sr–Hg (3.33 to 3.87 Å), 13.6 Sr–Pb (3.41 to 3.76 Å), 4.5 Hg–Pb (3.38 Å) and 4.5 Sr–Sr (4.15 Å) bonds per nm², for the two new faces together.", "The slab's two sides differ, so its energy and stress are their means, and any pair of numbers is in the order of the terminations.", "The slab is bare and stoichiometric. A learned potential (PET-OMat) chose its cut and starting positions, from which r²SCAN relaxed it, with its middle held. A reconstruction may have been missed, and no other thickness was tried.", "The values leave out spin–orbit coupling."], "caution": "The crystal's structure or ground state is in some doubt; see the notes after the results.", "values": {"mean_surface_energy_J_per_m2": 0.7, "work_function_eV": [2.45, 2.6], "mean_tensile_surface_stress_averaged_over_directions_N_per_m": 0.6, "outer_atoms_move_out_from_slab_middle_A": [{"Sr": -0.29}, {"Sr": -0.21}]}, "structure": {"cell": {"a": 5.047, "c": 8.3}, "sites": [["Sr", "2a", 0, 0, 0], ["Hg", "2b", "1/3", "2/3", 0.1933], ["Pb", "2b", "1/3", "2/3", 0.7864]], "relaxed_in": "r²SCAN", "starting_structure": "a calculated one from the Materials Project", "slab": {"atoms": 24, "thickness_A": 16.6, "surface_cell": {"a": 5.05, "b": 8.74, "gamma": 90.0}}}, "ground_state": {"method": "r²SCAN", "program": "dft", "energy_above_hull_meV_per_atom": 0, "magnetic_order": "none"}, "notes_on_the_results": {"notes": ["Another cut of this face gives 0.62 J/m², as the mean of its two sides.", "The remaining notes are on the crystal's structure and ground state.", "Learned potentials relaxed some other structures of this formula and put them higher, and DFT didn't calculate them, so one may still be lower.", "Spin–orbit coupling takes the ground state's density of states at the Fermi level from 0.12 to 0.16 per eV per atom."]}, "run_times": {"this_property": ["The learned potential PET-OMat, first guess at the structure, which DFT may not use (6 atoms): 10 s on 4 vCPUs (AMD EPYC).", "The learned potential PET-OMat, screening and relaxations of candidate slabs, 3 runs (at most 112 atoms): from 29 s (1 face) to 4.2 min (12 faces) on 16 vCPUs (AMD EPYC), summing to 5.7 min.", "r²SCAN relaxation in a fixed cell, 6 runs (cell with vacuum): from 13 s (12 atoms, 64 k-points, 4 steps) to 9.4 min (60 atoms, 12 k-points, 14 steps) on 16 vCPUs (AMD EPYC), summing to 16 min.", "r²SCAN single point, 7 runs: from 31 s (12 atoms, 616 k-points) to 4.4 min (60 atoms, 30 k-points, cell with vacuum) on 16 vCPUs, summing to 10 min.", "r²SCAN single point, 4 runs: from 30 s (6 atoms, 968 k-points) to 2.0 min (6 atoms, 1,210 k-points) on 4 vCPUs (AMD EPYC), summing to 4.8 min.", "Together these used 8.9 vCPU-hours.", "These runs were for 6 cuts of its faces together."]}}